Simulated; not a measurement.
{"formula": "Ba2LaV3O11", "space_group": "P2_1/c", "property": "effective masses", "method": {"name": "r²SCAN without spin–orbit coupling or phonons, as the bare bands' conductivity masses, averaged over each edge's carriers at 300 K", "program": "The DFT code and BoltzTraP2 26.3.1"}, "notes": ["A carrier's mass is the harmonic mean over directions.", "The distance to the next band is the least at one k-point, among the states within 0.1 eV of the edge.", "Values are capped at 50 mₑ. A heavier mass is only rough, and the interpolation's noise can make it far too light.", "Coordinates of k are in the reciprocal axes of the conventional cell.", "The remaining notes are on the crystal's structure and ground state.", "In our tests on thirteen oxides of pentavalent V, the gap in r²SCAN was from 13% narrower than the measured one to 30% wider, and more often wider."], "caution": "Some of these results are doubtful; see the notes after them.", "values": {"electron_mass_mₑ": 6.4, "electron_masses_by_direction_mₑ": {"along b": 2.9, "along c": 9.1, "normal to the bc plane": "over 50"}, "electron_density_of_states_mass_mₑ": 8.5, "effective_density_of_conduction_states_at_300_K_per_cm3": 6.2e+20, "conduction_bottom_at": "zone-boundary point k = (0, 0.5, 0)", "distance_to_the_next_conduction_band_eV": 0.0, "hole_mass_mₑ": 10, "hole_masses_by_direction_mₑ": {"along b": 6.0, "along a": 15, "normal to the ab plane": 17}, "hole_density_of_states_mass_mₑ": 14, "effective_density_of_valence_states_at_300_K_per_cm3": 1.3e+21, "valence_top_at": "zone-boundary point k = (0.5, 0, 0)", "distance_to_the_next_valence_band_eV": 0.0}, "structure": {"cell": {"a": 12.465, "b": 7.796, "c": 11.313, "beta": 103.1}, "sites": [["Ba", "4e", 0.0535, 0.2469, 0.3887], ["Ba", "4e", 0.2624, 0.7269, 0.9403], ["La", "4e", 0.4984, -0.0002, 0.2093], ["V", "4e", 0.1802, 0.0205, 0.1714], ["V", "4e", 0.1833, 0.0199, 0.6702], ["V", "4e", 0.4011, 0.2462, 0.4754], ["O", "4e", 0.1075, 0.5575, 0.7671], ["O", "4e", 0.1113, 0.5608, 0.0389], ["O", "4e", 0.1217, 0.5529, 0.5334], ["O", "4e", 0.126, 0.5553, 0.2792], ["O", "4e", 0.1657, 0.2497, 0.6667], ["O", "4e", 0.282, 0.14, 0.4459], ["O", "4e", 0.3105, 0.5574, 0.7137], ["O", "4e", 0.3142, 0.555, 0.193], ["O", "4e", 0.3834, 0.0365, 0.972], ["O", "4e", 0.4804, 0.2088, 0.3698], ["O", "4e", 0.4817, 0.2082, 0.6199]], "relaxed_in": "r²SCAN", "starting_structure": "a calculated one from the Materials Project"}, "ground_state": {"method": "r²SCAN", "program": "dft", "energy_above_hull_meV_per_atom": 6, "magnetic_order": "none"}, "notes_on_the_results": {"notes": ["Electrons, whose edge lies at the zone-boundary point k = (0, 0.5, 0): 2.89 mₑ along b, 9.09 along c and 100 normal to the bc plane, with a harmonic mean of 6.44. Their density-of-states mass, with all bands and valleys, is 8.48 mₑ. Two bands meet at the edge, to within 5 meV.", "The valence band comes within 0.02 eV of its top at the zone-boundary point k = (0, 0.5, 0) too."], "on_the_method": {"known_error": "We have no test on bands as narrow as its electrons' and holes', whose masses depend strongly on the functional, and whose real carriers often hop as small polarons."}}, "run_times": {"this_property": ["r²SCAN single point with band energies, 8 runs (68 atoms, 12 k-points): from 14 s (bands at 1 k-point) to 4.8 min (bands at 160 k-points) on 16 vCPUs, summing to 16 min.", "BoltzTraP2, band interpolation and Boltzmann transport (68 atoms, 39 bands, 195 irreducible k-points): 6 s on 4 vCPUs (Intel Xeon).", "Together these used 4.4 vCPU-hours."]}}